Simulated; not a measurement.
{"formula": "MgZnSe2", "space_group": "Cm", "property": "point defect", "of": {"defect": "Se vacancy", "site": ["Se", "2a", 0.932, 0, 0.3161]}, "method": {"name": "r²SCAN+rVV10 supercell at one k-point, searched from several starting structures in PBEsol, corrected for its size, and set against HSE06's band edges", "program": "VASP 6.6.1, with our DFT code for the band edges and the permittivity, and pydefect 0.10.1 for the correction", "known_error": "Seven anion vacancies' levels were 0.6 eV from measured ones on average; formation energies were 0.5 eV off for Schottky and Frenkel pairs, nearly all in halides, and a like calculation of neutral oxygen vacancies was 0.8 eV off."}, "notes": ["Charges from +2 to −2 were calculated, in a supercell of 48 atoms whose images lie 10.8 Å apart. There, at one mean-value k-point, away from Γ, VASP relaxed 15 defect structures with PBEsol, and then, with r²SCAN+rVV10, the best at each charge that the defect held. A relaxation stops, often at its first step in the second functional, once it is predicted to gain under 4 meV more in the first or 8 meV in the second, and that gain is counted. One that runs out of steps may have up to 50 meV left. The size correction (after Kumagai and Oba) uses a static permittivity of 7.8 to 8.1 by axis. Of three sites it is on the one that is lowest at a charge of +2, by 0.18 and 0.34 eV in PBEsol. Its other charges were started only there, and on another site its levels may differ. Of the four sites that Se has, only three were calculated.", "The remaining notes are on the crystal's structure and ground state.", "The gap in r²SCAN+rVV10 is typically 20 to 30% too narrow, by our tests."], "caution": "Some of these results are doubtful; see the notes after them.", "values": {"host_band_gap_eV": 3.0, "stable_charges": [2, 0, -1, -2], "transition_levels": [{"charges": "+2/0", "above_valence_band_eV": 1.62, "below_conduction_band_eV": 1.37}, {"charges": "0/-1", "above_valence_band_eV": 2.72, "below_conduction_band_eV": 0.28}, {"charges": "-1/-2", "above_valence_band_eV": 2.77, "below_conduction_band_eV": 0.23}], "formation_energy_with_fermi_level_at_valence_band_top_eV": {"+2": -0.78, "+1": 1.2, "0": 2.47, "-1": 5.19, "-2": 7.96}, "formation_energy_with_fermi_level_in_mid_gap_eV": 2.22, "growth_for_these_energies": {"favours_the_defect": "most", "chemical_potentials_from_elements_at_0_K_eV": {"Se": -1.66}, "in_equilibrium_with": ["the phases into which the crystal would decompose, in its place", "elemental Zn", "solid MgSe from the Materials Project"]}, "opposite_growth": {"chemical_potentials_from_elements_at_0_K_eV": {"Se": -0.07}, "in_equilibrium_with": ["the phases into which the crystal would decompose, in its place", "solid ZnSe from the Materials Project", "solid MgSe₂ from the Materials Project"], "adds_to_formation_energy_eV": 1.59}, "unpaired_electrons": {"+2": 0, "0": 0, "-1": 1, "-2": 0}, "capture_of_a_carrier": {"charge_before": 1, "captures": "electron", "zero_phonon_line_eV": 1.72, "relaxation_energy_eV": 1.32, "mean_phonon_energy_meV": 11, "huang_rhys_factor": 115.1, "classical_barrier_to_nonradiative_capture_eV": 0.03, "emission_peak_if_radiative_eV": null, "emission_width_at_300_K_eV": null}}, "structure": {"cell": {"a": 13.558, "b": 4.078, "c": 7.106, "beta": 99.82}, "sites": [["Mg", "2a", 0, 0, 0], ["Mg", "2a", 0.2461, 0, 0.7402], ["Zn", "2a", 0.4944, 0, 0.492], ["Zn", "2a", 0.7483, 0, 0.2495], ["Se", "2a", 0.1913, 0, 0.0683], ["Se", "2a", 0.4371, 0, 0.8005], ["Se", "2a", 0.6781, 0, 0.5452], ["Se", "2a", 0.932, 0, 0.3161]], "relaxed_in": "r²SCAN+rVV10", "starting_structure": "a calculated one from the Alexandria database"}, "ground_state": {"method": "r²SCAN+rVV10", "program": "our DFT code", "energy_above_hull_meV_per_atom": 26, "magnetic_order": "none"}, "notes_on_the_results": {"notes": ["Aligned by the mean electrostatic potential, HSE06's valence-band top lies 0.34 eV below r²SCAN+rVV10's, and its conduction-band bottom 0.16 eV above r²SCAN+rVV10's, whose gap is 2.49 eV with the supercell's settings. Unless it is said below, a deep level stays put while those edges move, so its depth changes by that edge's shift.", "The level (+2/0) takes more than one electron at once (negative U), and there the charge +1 lies 0.35 eV higher.", "At a charge of +2, its 3 nearest Zn (at first 2.46 Å away) move about 0.65 Å outwards, and its nearest Mg (at first 2.57 Å away) moves about 0.6 Å outwards. At a charge of 0, its 3 nearest Zn (at first 2.46 Å away) move by up to 0.6 Å outwards and 0.7 Å inwards, and its nearest Mg (at first 2.57 Å away) moves about 0.35 Å inwards. At a charge of −1, with one unpaired electron and 51% of the atoms' spin on two Zn, one Zn atom nearby moves 1.0 Å towards the site, and then has 3 Se at 2.61 to 2.90 Å, 2 Zn at 2.67 to 3.06 Å and 1 Mg at 3.14 Å. At a charge of −2, one Zn atom nearby moves 1.1 Å towards the site, and then has 2 Zn at 2.45 to 2.94 Å, 2 Se at 2.67 to 2.78 Å and 1 Mg at 3.16 Å, while one other Zn atom moves 0.8 Å towards the site.", "These energies put the crystal 26 meV per atom above its competing phases of other formulas, which is within the functional's error, so it is taken as level with them, which narrows the chemical potentials' range or fixes them.", "At a charge of +1 the defect can capture an electron from the conduction-band bottom, which frees 1.72 eV. The atoms then move, by 12.4 amu^½ Å in mass-weighted distance, and give 1.32 eV to phonons, so the emission peaks at 0.40 eV. Of that relaxation, 0.12 eV is the correction for the cell's size, mostly for the ions' polarisation beyond it. The motion and its forces are only those within the cell. By the forces that set off that motion, the phonons' mean energy is 11 meV, and so the Huang–Rhys factor is 115. That makes the band 0.29 eV wide at half its height in the cold, and 0.62 eV at 300 K. The two states' parabolas cross 0.03 eV up, which is the classical barrier to capture without light. Any error in HSE06's gap passes into these energies. This capture is at the level (+1/0), 1.28 eV above the valence-band top and 1.72 eV below the conduction-band bottom. That isn't among the levels above, since the state at a charge of +1 misses being stable by 0.35 eV where it comes nearest. In that state, with one unpaired electron and 31% of the atoms' spin on one Mg and one Zn, its 3 nearest Zn (at first 2.46 Å away) move by 0.2 to 0.4 Å outwards, and its nearest Mg (at first 2.57 Å away) moves about 0.25 Å inwards. Stiff modes rule the phonons' mean energy, so the Huang–Rhys factor is a lower bound. By these energies so much of what the capture frees goes to phonons that it would hardly give light, so its peak and width are only for information. In our tests in GaN, this method's emission peaks were 0.15 to 0.9 eV too low.", "That near the conduction-band bottom, and at so high a charge, (−1/−2) may not lie in the gap at all, given the error of the correction for the cell's size.", "With the Fermi level less than 0.39 eV above the valence-band top its energy is below zero, so it would form until it had pushed the Fermi level back.", "The charge −1 is stable by only 0.03 eV, which is within this method's error, so it may not be stable at all. Only the nearest neighbours are listed, so longer bonds may be left out. HSE06 often makes so wide a gap too narrow, by a few tenths of an eV or, in the widest, by over 2 eV, so levels may lie further from one edge or both than is given, and one just inside the true gap may be missed. The edges' error also passes into the formation energies of charged states, and of those with a shallow or localised carrier.", "Another form of this crystal is 2 meV per atom lower, so this one may be unstable to a distortion that this supercell can't hold."]}, "run_times": {"this_property": ["Our DFT code, r²SCAN single point, 2 runs (8 atoms): 10 s (60 k-points) and 20 s (225 k-points) on 4 vCPUs (AMD EPYC).", "Our DFT code, r²SCAN single point with band energies, 3 runs (8 atoms): from 9 s (60 k-points, bands at 5 k-points) to 26 s (96 k-points, bands at 4 k-points) on 4 vCPUs, summing to 60 s.", "Our DFT code, HSE06 single point (8 atoms, 64 k-points): 33 s on 16 vCPUs (AMD EPYC).", "Our DFT code, r²SCAN DFPT Γ-point phonons, permittivity and Born charges with their ground state (8 atoms, 80 k-points, further k-points of its own for the field's response): 43 s on 16 vCPUs (AMD EPYC).", "pydefect, finite-size charge corrections, 17 runs: 2 to 3 s each on 4 vCPUs, summing to 47 s.", "Its runs, timed or not, include those on the perfect crystal, and any on an element, but not those behind its hull of competing phases."]}}